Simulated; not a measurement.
{"material": "AlN with Gd on 16.7% of the cation sites, as a (0001) film at -1% biaxial strain", "wanted": "its permittivity, stiffness and piezoelectric constants", "series": ["AlN with 8 X on cation sites, in a cell of 48 formula units, as a film at -1% strain: the element X changes", "AlN with n Gd on cation sites, in a cell of 48 formula units, as a film at -1% strain: the number n changes", "AlN with 8 Gd on cation sites, in a cell of 48 formula units, as a film: the strain changes"], "method": "Plane-wave PAW DFT in our DFT code, at 0 K, in a neutral periodic cell of 48 formula units, Al40Gd8N48, with a smooth cutoff centred at 570 eV (510 in HSE06). Structures were searched with the learned potential PET-MAD, and relaxed on the forces of r²SCAN+rVV10. The cations are in one fixed quasi-random arrangement. The film is a bulk cell with no surfaces, whose plane is held at this strain from the same composition's stress-free wurtzite phase (positive is tensile). Its height is free. The 4f shell of Gd is held in the core. Values in r²SCAN, PBEsol and LDA are each relaxed again in that functional, on its own lattice. Gaps are between the last filled and the first empty level on four k-points that include Γ, after a search for lower electronic states, and HSE06's are on the r²SCAN+rVV10 structures. Optical permittivities and Born charges are by perturbation theory, on k-points that our DFT code refines. The ions' harmonic response, the stiffness and the Berry phases are by finite differences on the k-point (¼, ¼, ¼).", "definitions": "Permittivities are relative and at fixed strain, stiffnesses are at fixed field, and piezoelectric constants are the proper ones. All are those of one domain, with no part from moving walls, hopping defects or a change of phase. Axis 3 is c, from a cation to the anion that it bonds along c, and the tensors are averaged about it. d33f = e33/C33 and e31f = e31 − e33·C13/C33 are a clamped film's, kt² = e33²/(e33² + ε₀·ε33·C33), and the sound speed is the longitudinal one at open circuit. Stiffnesses are the slopes of the stress in the strained state, and C13 is that of σ3. The effective polar frequency is that at which one vibration with all the Born charges' strength would give the ions' part of the permittivity. The shifts are means along axis 3, for a field or a strain along it, and linearity is tested only there. Coordinations are Hoppe's effective ones.", "known_errors": ["Mean errors of r²SCAN+rVV10 against measurements at room temperature, with marks that were set beforehand: undoped wurtzites' stiffness, 5% on 15 values (mark 10%); undoped wurtzites' piezoelectric constants, 17% on 6 values (mark 20%); undoped wurtzites' static permittivity, 8% on 5 values (mark 15%); AlScN's stiffness, 5% on 14 values (mark 10%) and 8% on 6 changes with doping (mark 50%); AlScN's piezoelectric constants e, 10% on 11 values (mark 20%) and 22% on 2 changes with doping (mark 50%); AlScN's piezoelectric constants d, 13% on 7 values (mark 30%); d33 in wurtzite alloys other than AlScN, 57% on 4 values (mark 30%), which misses; their gain in d33, 37% on 6 changes with doping (mark 50%); AlN alloys' coupling, 36% on 7 values (mark 30%) and 65% on 2 changes with doping (mark 50%), which misses; AlN alloys' sound speed, 6% on 5 values (mark 7%) and 20% on 3 changes with doping (mark 50%); AlN alloys' static permittivity, 19% on 8 values (mark 20%); wurtzites' optical permittivity, 12% on 11 values (mark 10%) and 37% on 5 changes with doping (mark 50%), which misses.", "For AlN and its alloys alone, the sizes were off by these amounts: static permittivity −35 to +15% (9 values); constants e −13 to +24% (14 values); constants d −22 to +28% (9 values); coupling −4 to +94% (7 values); stiffness −16 to +14% (19 values); optical permittivity −6 to −3% (3 values).", "Most alloys' measured values are films' or resonators', and laboratories differ by up to about half, so that error may not all be the method's. Strained films, GaN's piezoelectric constants and hosts other than AlN, GaN and ZnO weren't checked against measurements.", "Against denser k-meshes, in three alloys, the semilocal permittivities, stiffnesses and e33 moved by 0.2% at most, and the shears' e by under 2%.", "In 8 polar cells VASP, along our DFT code's patterns of shifts, differed on average by 12.6% in the ions' part of ε33, 1.2% in e33 and 0.3% in C33.", "In 12 nitride alloys, the standard deviation between two or three quasi-random arrangements was 0 to 8% in e33, 1 to 12% in d33f and 0 to 5% in ε33."], "phases": {"wurtzite": {"static_permittivity_33": {"r²SCAN+rVV10": 11.17, "r²SCAN": 11.22, "PBEsol": 11.86, "LDA": 11.59}, "static_permittivity_11": {"r²SCAN+rVV10": 9.3, "r²SCAN": 9.31, "PBEsol": 9.84, "LDA": 9.68}, "optical_permittivity_33": {"r²SCAN+rVV10": 4.98, "r²SCAN": 4.95, "PBEsol": 5.44, "LDA": 5.35}, "optical_permittivity_11": {"r²SCAN+rVV10": 4.84, "r²SCAN": 4.82, "PBEsol": 5.28, "LDA": 5.21}, "e33_C_per_m2": {"r²SCAN+rVV10": 1.39, "r²SCAN": 1.34, "PBEsol": 1.49, "LDA": 1.55}, "e31_C_per_m2": {"r²SCAN+rVV10": -0.72, "r²SCAN": -0.7, "PBEsol": -0.75, "LDA": -0.78}, "e15_C_per_m2": {"r²SCAN+rVV10": -0.49, "r²SCAN": -0.47, "PBEsol": -0.5, "LDA": -0.53}, "d33f_pm_per_V": {"r²SCAN+rVV10": 4.34, "r²SCAN": 4.22, "PBEsol": 5.05, "LDA": 5.02}, "e31f_C_per_m2": {"r²SCAN+rVV10": -1.24, "r²SCAN": -1.19, "PBEsol": -1.34, "LDA": -1.4}, "thickness_coupling_kt2_percent": {"r²SCAN+rVV10": 5.7, "r²SCAN": 5.4, "PBEsol": 6.7, "LDA": 7.0}, "C33_GPa": {"r²SCAN+rVV10": 319, "r²SCAN": 318, "PBEsol": 294, "LDA": 308}, "C11_GPa": {"r²SCAN+rVV10": 324, "r²SCAN": 323, "PBEsol": 303, "LDA": 316}, "C12_GPa": {"r²SCAN+rVV10": 147, "r²SCAN": 144, "PBEsol": 142, "LDA": 150}, "C13_GPa": {"r²SCAN+rVV10": 118, "r²SCAN": 116, "PBEsol": 117, "LDA": 124}, "C44_GPa": {"r²SCAN+rVV10": 87, "r²SCAN": 88, "PBEsol": 80, "LDA": 83}, "sound_speed_along_c_km_per_s": {"r²SCAN+rVV10": 8.6, "r²SCAN": 8.59, "PBEsol": 8.31, "LDA": 8.42}, "gap_eV": {"r²SCAN+rVV10": 3.76, "r²SCAN": 3.78, "PBEsol": 3.13, "LDA": 3.29, "HSE06": 4.49}, "lattice_constants_A": {"r²SCAN+rVV10": [3.195, 5.144], "r²SCAN": [3.2, 5.152], "PBEsol": [3.202, 5.144], "LDA": [3.176, 5.103]}, "what_explains_them_in_r²SCAN+rVV10": {"c_over_a": 1.61, "mean_u": 0.3818, "least_and_most_buckling_of_a_column_A": [0.21, 0.74], "volume_per_cation_site_A3": 22.74, "density_g_per_cm3": 4.578, "by_element": {"Al": {"coordination": 4.0, "bond_A": 1.9, "bader_charge_e": 2.49, "born_charge_11_33_e": [2.59, 2.7], "shift_against_N_pm_per_MV_per_cm": 0.24, "shift_against_N_pm_per_percent_of_strain": 0.72}, "Gd": {"coordination": 4.0, "bond_A": 2.227, "bader_charge_e": 1.86, "born_charge_11_33_e": [3.24, 3.4], "shift_against_N_pm_per_MV_per_cm": 0.4, "shift_against_N_pm_per_percent_of_strain": 2.23}, "N": {"coordination": 3.6, "bond_A": 1.915, "bader_charge_e": -2.39, "born_charge_11_33_e": [-2.7, -2.82]}}, "mean_stress_in_the_plane_GPa": -3.7, "effective_polar_frequency_11_33_per_cm": [599, 532], "ions'_part_of_the_permittivity_33": {"linear": 6.19, "between fields of ±1 MV/cm": 6.18}, "with_the_ions_clamped": {"e33_C_per_m2": -0.59, "C33_GPa": 424}, "ions'_part_of_e33_C_per_m2": {"linear": 1.98, "between strains of ±0.5%": 1.98}}}}, "changes": {"from": "AlN with Gd on 16.7% of the cation sites, as a (0001) film at 0% biaxial strain", "the wurtzite phase's static permittivity along c": {"r²SCAN+rVV10": -0.24, "r²SCAN": -0.25, "PBEsol": -0.3, "LDA": -0.29, "methods_agree_on_the_sign": "yes"}, "the wurtzite phase's e33, in C/m²": {"r²SCAN+rVV10": -0.19, "r²SCAN": -0.2, "PBEsol": -0.22, "LDA": -0.22, "methods_agree_on_the_sign": "yes"}, "the wurtzite phase's d33 with its plane clamped, in pm/V": {"r²SCAN+rVV10": -0.9, "r²SCAN": -0.88, "PBEsol": -1.13, "LDA": -1.09, "methods_agree_on_the_sign": "yes"}, "the wurtzite phase's thickness coupling kt², in %": {"r²SCAN+rVV10": -1.9, "r²SCAN": -1.8, "PBEsol": -2.2, "LDA": -2.3, "methods_agree_on_the_sign": "yes"}, "the wurtzite phase's C33, in GPa": {"r²SCAN+rVV10": 17, "r²SCAN": 17, "PBEsol": 18, "LDA": 18, "methods_agree_on_the_sign": "yes"}}, "r²SCAN+rVV10_structure_of_the_wurtzite_phase": {"cell_A": [[9.586, 0.0, 0.0], [0.0, 11.068, 0.0], [0.0, 0.0, 10.289]], "fractional_positions": {"Al": "0.0029 0.0002 0.9984; 0.1612 0.2470 0.9967; 0.9962 0.1610 0.2448; 0.1616 0.4078 0.2434; 0.9919 0.9998 0.4992; 0.1521 0.2517 0.4945; 0.9959 0.1656 0.7481; 0.1605 0.4073 0.7540; 0.0093 0.5048 0.9936; 0.1583 0.7551 0.0043; 0.0046 0.6761 0.2472; 0.1570 0.9262 0.2458; 0.9938 0.5005 0.5089; 0.1512 0.7587 0.5018; 0.9947 0.6687 0.7500; 0.1538 0.9214 0.7554; 0.3276 0.9991 0.9997; 0.4984 0.2521 0.0070; 0.3279 0.1758 0.2427; 0.5099 0.3999 0.2468; 0.5070 0.2444 0.4904; 0.3269 0.1574 0.7528; 0.3290 0.4898 0.0159; 0.4974 0.7527 0.9978; 0.5035 0.9279 0.2546; 0.5107 0.7554 0.5142; 0.5002 0.9198 0.7520; 0.8324 0.2533 0.9900; 0.6715 0.1597 0.2564; 0.6757 0.9961 0.5002; 0.8329 0.2487 0.5079; 0.6672 0.1612 0.7399; 0.8415 0.4192 0.7517; 0.6665 0.5011 0.9993; 0.8453 0.7505 0.9944; 0.8424 0.9196 0.2555; 0.6772 0.5003 0.5144; 0.8354 0.7486 0.5094; 0.6768 0.6731 0.7537; 0.8410 0.9145 0.7455", "Gd": "0.3307 0.0072 0.4943; 0.5089 0.3958 0.7543; 0.3284 0.6724 0.2412; 0.3297 0.4887 0.4801; 0.3247 0.6717 0.7514; 0.6703 0.0041 0.9974; 0.8481 0.4118 0.2520; 0.6701 0.6761 0.2510", "N": "0.9973 0.0042 0.1844; 0.1556 0.2461 0.1818; 0.9923 0.1630 0.4360; 0.1249 0.4057 0.4237; 0.9969 0.0057 0.6856; 0.1616 0.2438 0.6869; 0.9971 0.1650 0.9342; 0.1667 0.4109 0.9407; 0.0314 0.5200 0.1749; 0.1465 0.7717 0.1832; 0.9954 0.6629 0.4379; 0.1393 0.9132 0.4276; 0.0055 0.5015 0.6958; 0.1348 0.7673 0.6836; 0.0053 0.6661 0.9335; 0.1645 0.9182 0.9424; 0.3304 0.0072 0.1979; 0.5065 0.2360 0.1902; 0.3272 0.2027 0.4239; 0.5371 0.4044 0.4360; 0.3246 0.9925 0.7107; 0.4930 0.2095 0.6688; 0.3324 0.1681 0.9423; 0.4955 0.4178 0.9670; 0.3365 0.4674 0.2052; 0.5003 0.7823 0.1730; 0.3318 0.6938 0.4713; 0.5231 0.9089 0.4373; 0.3170 0.4816 0.6925; 0.5235 0.7619 0.6951; 0.3274 0.6600 0.9804; 0.4781 0.9092 0.9321; 0.6737 0.9981 0.2144; 0.8299 0.2254 0.1738; 0.6740 0.1617 0.4426; 0.8341 0.4144 0.4703; 0.6731 0.9964 0.6950; 0.8320 0.2508 0.6932; 0.6598 0.1960 0.9202; 0.8396 0.4213 0.9440; 0.6546 0.4905 0.1786; 0.8567 0.7650 0.1778; 0.6694 0.6639 0.4681; 0.8354 0.9108 0.4441; 0.6876 0.5115 0.6986; 0.8369 0.7517 0.6930; 0.6696 0.6702 0.9456; 0.8579 0.9076 0.9273"}}, "run_times": ["one phase's search with PET-MAD, and its r²SCAN+rVV10 relaxations in our DFT code (96 atoms): 171 s on 4 vCPUs (AMD EPYC).", "one phase's search with PET-MAD, and its r²SCAN+rVV10 relaxations in our DFT code (96 atoms): 135 s on 8 vCPUs (AMD EPYC).", "one phase's r²SCAN+rVV10 relaxations in our DFT code as a clamped film, with starts and steps from PET-MAD (96 atoms): 102 s on 8 vCPUs (AMD EPYC).", "r²SCAN+rVV10 relaxations and responses to fields and strains, for 1 phase, in our DFT code (96 atoms): 510 s on 16 vCPUs (AMD EPYC).", "the phases relaxed again in r²SCAN, in our DFT code, with steps from PET-MAD (96 atoms): 46 s on 8 vCPUs (AMD EPYC).", "r²SCAN relaxations and responses to fields and strains, for 1 phase, in our DFT code (96 atoms): 323 s on 16 vCPUs (AMD EPYC).", "the phases relaxed again in PBEsol, in our DFT code, with steps from PET-MAD (96 atoms): 51 s on 8 vCPUs (AMD EPYC).", "PBEsol relaxations and responses to fields and strains, for 1 phase, in our DFT code (96 atoms): 257 s on 16 vCPUs (AMD EPYC).", "the phases relaxed again in LDA, in our DFT code, with steps from PET-MAD (96 atoms): 69 s on 8 vCPUs (AMD EPYC).", "LDA relaxations and responses to fields and strains, for 1 phase, in our DFT code (96 atoms): 205 s on 16 vCPUs (AMD EPYC).", "HSE06 single points in our DFT code, with a search for lower electronic states (96 atoms): 11 s on one H200."]}